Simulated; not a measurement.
{"formula": "La3MgCo8", "space_group": "P3m1", "property": "Bader charges", "method": {"name": "r²SCAN, with Bader's analysis of the density", "program": "our DFT code", "known_error": "In our tests on over 100 crystals, our DFT code's and VASP's mean charges of an element differed by 0.01 e in the median, and by about 0.3 e at most, in perchlorates, where our DFT code's match a calculation with all the electrons."}, "notes": ["Sites are numbered by element in the order of the structure's list, and are given only where an element's atoms differ by 0.05 e or more.", "A Bader charge is not an oxidation state: in a salt it's usually smaller, and in an alloy it also counts how the atoms share the space.", "Our own script averages the atoms' charges, and gives any maximum of the density on a bond between two like atoms of a non-metal or metalloid to those atoms.", "Electrons between the atoms, as in an electride, count as an atom's unless the density has a maximum there.", "The remaining notes are on the crystal's structure and ground state.", "r²SCAN puts the magnetic metals Cr, Fe and Co too low in energy beside many of their compounds, so one that has been made can seem unstable, most of all where that element is among its competing phases.", "r²SCAN can give a metal moments that are too large, or that the real one lacks, and can choose the wrong order."], "caution": "The crystal's structure or ground state is in some doubt; see the notes after the results.", "structure": {"cell": {"a": 5.003, "c": 9.046}, "sites": [["La", "1a", 0, 0, 0], ["La", "1a", 0, 0, 0.3707], ["La", "1b", "1/3", "2/3", 0.5191], ["Mg", "1b", "1/3", "2/3", 0.8664], ["Co", "1c", "2/3", "1/3", 0.4425], ["Co", "1c", "2/3", "1/3", 0.9354], ["Co", "3d", 0.5021, 0.4979, 0.1822], ["Co", "3d", 0.831, 0.169, 0.7024]], "relaxed_in": "r²SCAN", "starting_structure": "a calculated one from the Alexandria database"}, "values": {"mean_charges_e": {"La": 1.08, "Mg": 1.51, "Co": -0.59}, "charges_of_unlike_sites_e": {"La1": 1.11, "La2": 1.07, "La3": 1.06, "Co1": -0.51, "Co2": -0.65, "Co3": -0.56, "Co4": -0.64}, "mean_basin_volumes_Å3": {"La": 20.1, "Mg": 6.3, "Co": 16.2}}, "ground_state": {"method": "r²SCAN", "program": "our DFT code", "energy_above_hull_meV_per_atom": 131, "magnetic_order": "antiferromagnetic", "kind_of_order_is_decided_in_this_method": false}, "notes_on_the_results": {"notes": ["The remaining notes are on the crystal's structure and ground state.", "The magnetic order is undecided, since the lowest states are too close to rank with confidence."]}, "run_times": {"this_property": ["Our DFT code, r²SCAN single point with Bader charges (24 atoms, 288 k-points, spin-polarised): 5.2 min on 16 vCPUs (Intel Xeon)."]}}